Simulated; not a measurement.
{"material": "Pt(111) on VN(001) (rock salt structure)", "family": "metal films on conducting carbides and nitrides", "design": {"metal": "Pt(111)", "substrate": "VN(001)"}, "interface": "Pt(111) on VN(001) (rock salt structure)", "metal_structure": "fcc", "model": "A clean film on a clean face, at 0 K. It is strained to a common cell with at least six of its atoms to a layer, and never to a smaller one or a multiple of that, even where the two lattices match, so it usually meets the face at many different sites. The work of adhesion is the work to part them, or twice the metal's surface energy if that is less. The contact angle follows from it by the Young–Dupré equation.", "method": "r²SCAN+rVV10 with PAW at 450 eV, in the DFT code. The learned potential PET-MAD searched for the face's reconstruction and the film's placing, and DFT relaxed the lowest that it found, with the ceramic's lower half held and the film's outer layers rigid. There is no dipole correction. Each material's crystal and surface energy, and an insulator's band edges, were calculated once beforehand, and aren't among this design's timed runs.", "check_against_measurements": {"summary": "The work of adhesion was compared with published wetting, mostly read at second hand (Samsonov 1980, Xiao 1996, Nicholas 1998, Frage 2002, and others). Nearly all is of liquid drops, whose works were divided by 0.78, the median ratio of the liquids' measured tensions to the calculated surface energies. Only six pairs on these crystals were scored, too few for a verdict. Changes between Ag, Cu, Co and Ni on TiN were 0.89 J/m² off, against 1.68 for predicting none. The one change of substrate was 2.7 J/m² off, against a single doubtful angle for Co on ZrN, so the least change is supported only for a change of metal. On TiN and TiC, Ag, Cu, Co and Sn came out 0.5 to 1.2 J/m² too high. Pairs that reacted in the laboratory or were disputed were left out, though some are allowed here, such as Co on TiC. The angle was not scored, and the height is unchecked. Those six are all on the rock salt structure. Two that were found later, Cu on Mo₂C and Ag on Ti₂SnC, were missed by 0.1 and 0.2 J/m². The second was calculated to wet fully, so its value is just twice silver's surface energy. The other structures are unchecked, as are films of Sb, Bi and compounds.", "properties": {"work of adhesion": {"bar": "missed, with an error in a change of 1.30 J/m² where at most 0.45 was allowed, on 4 independent changes where 8 were needed", "least_change_taken_as_resolved": "1.5 J/m²"}}}, "work_of_adhesion_J_per_m2": 2.41, "work_to_part_J_per_m2": 2.41, "work_to_part_before_sides_relax_J_per_m2": 3.52, "work_to_part_by_PET_MAD_J_per_m2": 1.75, "contact_angle_degrees": 81, "metal_surface_energy_J_per_m2": 2.1, "ceramic_surface_energy_mean_of_both_faces_J_per_m2": 1.33, "first_layer_above_highest_ceramic_atom_angstrom": 2.04, "first_layer_to_nearest_ceramic_atom": {"Pt–V": {"least_angstrom": 2.55, "mean_angstrom": 2.67}, "Pt–N": {"least_angstrom": 2.24, "mean_angstrom": 2.82}}, "area_angstrom2": 92.1, "film_principal_strains": [0.0425, -0.0541], "angle_as_laid_between_film_shortest_in_plane_bond_and_face_shortest_repeat_degrees": 13.0, "k_mesh": [3, 3, 1], "structure_relaxed_by_PET_MAD": {"cell_angstrom": [[2.894, 8.682, 0.0], [-8.682, 5.788, 0.0], [0.0, 0.0, 26.75]], "elements": ["V", "V", "V", "V", "V", "V", "V", "V", "V", "V", "V", "N", "N", "N", "N", "N", "N", "N", "N", "N", "N", "N", "V", "V", "V", "V", "V", "V", "V", "V", "V", "V", "V", "N", "N", "N", "N", "N", "N", "N", "N", "N", "N", "N", "V", "V", "V", "V", "V", "V", "V", "V", "V", "V", "V", "N", "N", "N", "N", "N", "N", "N", "N", "N", "N", "N", "V", "V", "V", "V", "V", "V", "V", "V", "V", "V", "V", "N", "N", "N", "N", "N", "N", "N", "N", "N", "N", "N", "Pt", "Pt", "Pt", "Pt", "Pt", "Pt", "Pt", "Pt", "Pt", "Pt", "Pt", "Pt", "Pt", "Pt", "Pt", "Pt", "Pt", "Pt", "Pt", "Pt", "Pt", "Pt", "Pt", "Pt", "Pt", "Pt", "Pt", "Pt", "Pt", "Pt", "Pt", "Pt", "Pt", "Pt", "Pt", "Pt", "Pt", "Pt", "Pt", "Pt", "Pt", "Pt", "Pt", "Pt", "Pt", "Pt", "Pt", "Pt", "Pt", "Pt", "Pt", "Pt", "Pt", "Pt", "Pt", "Pt"], "positions_angstrom": [[-4.327, 7.233, 5.735], [-4.327, 10.127, 5.735], [-4.327, 13.021, 5.735], [-1.433, 4.339, 5.735], [-1.433, 7.233, 5.735], [-1.433, 10.127, 5.735], [-4.327, 4.339, 5.735], [-7.221, 7.233, 5.735], [-7.221, 10.127, 5.735], [1.461, 7.233, 5.735], [-1.433, 1.445, 5.735], [-5.777, 8.681, 5.5], [-5.777, 11.575, 5.5], [-8.671, 5.787, 5.5], [-2.883, 5.787, 5.5], [-2.883, 8.681, 5.5], [-2.883, 11.575, 5.5], [-5.777, 5.787, 5.5], [0.011, 2.893, 5.5], [0.011, 5.787, 5.5], [0.011, 8.681, 5.5], [-2.883, 2.893, 5.5], [-5.788, 5.788, 7.63], [-5.788, 8.682, 7.63], [-5.788, 11.576, 7.63], [-2.894, 2.894, 7.63], [-2.894, 5.788, 7.63], [-2.894, 8.682, 7.63], [-2.894, 11.576, 7.63], [0.0, 0.0, 7.63], [0.0, 2.894, 7.63], [0.0, 5.788, 7.63], [0.0, 8.682, 7.63], [-4.341, 7.235, 7.63], [-4.341, 10.129, 7.63], [-4.341, 13.023, 7.63], [-1.447, 4.341, 7.63], [-1.447, 7.235, 7.63], [-1.447, 10.129, 7.63], [-4.341, 4.341, 7.63], [-7.235, 7.235, 7.63], [1.447, 4.341, 7.63], [1.447, 7.235, 7.63], [-1.447, 1.447, 7.63], [-4.369, 7.394, 9.744], [-4.408, 10.039, 9.728], [-4.335, 13.131, 9.824], [-1.511, 4.401, 9.859], [-1.329, 7.186, 9.774], [-1.45, 10.309, 9.797], [-4.301, 4.278, 9.891], [-7.31, 7.154, 9.735], [1.596, 4.315, 9.775], [1.335, 7.245, 9.788], [-1.309, 1.365, 9.775], [-5.843, 8.634, 9.728], [-5.778, 11.599, 9.722], [-0.019, -0.069, 9.726], [-2.917, 5.826, 9.744], [-2.84, 8.703, 9.704], [-2.943, 11.596, 9.733], [-5.743, 5.794, 9.717], [0.001, 2.9, 9.717], [0.033, 5.713, 9.726], [-0.024, 8.735, 9.693], [-2.83, 2.884, 9.747], [-5.846, 5.892, 11.729], [-5.841, 8.737, 12.236], [-5.82, 11.496, 11.771], [-2.972, 2.952, 11.803], [-2.813, 5.704, 11.772], [-3.065, 8.718, 11.694], [-2.77, 11.613, 11.751], [-8.644, 5.695, 12.276], [-0.01, 2.735, 11.72], [-0.038, 5.843, 11.75], [0.058, 8.586, 11.692], [-4.378, 7.284, 11.725], [-4.371, 10.125, 11.715], [-4.342, 13.03, 11.704], [-1.42, 4.307, 11.831], [-1.468, 7.238, 11.708], [-1.45, 10.119, 11.711], [-4.344, 4.391, 11.95], [-7.258, 7.209, 11.727], [-7.238, 10.093, 11.682], [1.479, 7.223, 11.734], [-1.432, 1.379, 11.733], [-2.78, 9.093, 14.333], [-3.379, 11.759, 14.353], [-6.09, 12.831, 14.343], [-0.149, 8.157, 14.346], [-1.409, 13.55, 14.266], [-4.058, 14.494, 14.34], [-6.678, 15.499, 14.379], [-0.746, 10.812, 14.355], [-2.065, 16.24, 14.344], [-4.699, 17.27, 14.305], [1.345, 12.416, 14.322], [-5.518, 10.215, 14.339], [-5.342, 19.96, 14.33], [0.706, 15.131, 14.354], [-1.691, 7.903, 16.718], [-2.302, 10.592, 16.712], [-4.989, 11.629, 16.701], [-7.682, 12.67, 16.7], [-0.246, 12.265, 16.662], [-2.922, 13.283, 16.678], [-5.607, 14.31, 16.718], [0.377, 9.571, 16.701], [-0.872, 14.938, 16.65], [-3.558, 15.981, 16.7], [-6.24, 17.016, 16.686], [-1.484, 17.63, 16.7], [-4.174, 18.668, 16.696], [1.827, 13.906, 16.697], [-0.558, 6.686, 18.983], [-1.178, 9.373, 18.983], [-3.865, 10.407, 18.983], [-6.553, 11.44, 18.983], [0.889, 11.027, 18.983], [-1.798, 12.06, 18.983], [-4.486, 13.094, 18.983], [-7.173, 14.128, 18.983], [0.269, 13.714, 18.983], [-2.418, 14.748, 18.983], [-5.106, 15.781, 18.983], [-0.351, 16.402, 18.983], [-3.038, 17.435, 18.983], [-5.726, 18.469, 18.983], [-2.763, 9.166, 21.25], [-3.383, 11.854, 21.25], [-6.07, 12.887, 21.25], [-0.076, 8.133, 21.25], [-1.316, 13.508, 21.25], [-4.003, 14.541, 21.25], [-6.69, 15.575, 21.25], [-0.696, 10.82, 21.25], [-1.936, 16.195, 21.25], [-4.623, 17.228, 21.25], [1.371, 12.474, 21.25], [-5.45, 10.2, 21.25], [-5.244, 19.916, 21.25], [0.751, 15.161, 21.25]]}, "structure_relaxed_by_DFT": {"cell_angstrom": [[2.894, 8.682, 0.0], [-8.682, 5.788, 0.0], [0.0, 0.0, 26.75]], "elements": ["V", "V", "V", "V", "V", "V", "V", "V", "V", "V", "V", "N", "N", "N", "N", "N", "N", "N", "N", "N", "N", "N", "V", "V", "V", "V", "V", "V", "V", "V", "V", "V", "V", "N", "N", "N", "N", "N", "N", "N", "N", "N", "N", "N", "V", "V", "V", "V", "V", "V", "V", "V", "V", "V", "V", "N", "N", "N", "N", "N", "N", "N", "N", "N", "N", "N", "V", "V", "V", "V", "V", "V", "V", "V", "V", "V", "V", "N", "N", "N", "N", "N", "N", "N", "N", "N", "N", "N", "Pt", "Pt", "Pt", "Pt", "Pt", "Pt", "Pt", "Pt", "Pt", "Pt", "Pt", "Pt", "Pt", "Pt", "Pt", "Pt", "Pt", "Pt", "Pt", "Pt", "Pt", "Pt", "Pt", "Pt", "Pt", "Pt", "Pt", "Pt", "Pt", "Pt", "Pt", "Pt", "Pt", "Pt", "Pt", "Pt", "Pt", "Pt", "Pt", "Pt", "Pt", "Pt", "Pt", "Pt", "Pt", "Pt", "Pt", "Pt", "Pt", "Pt", "Pt", "Pt", "Pt", "Pt", "Pt", "Pt"], "positions_angstrom": [[-4.327, 7.233, 5.735], [-4.327, 10.127, 5.735], [-4.327, 13.021, 5.735], [-1.433, 4.339, 5.735], [-1.433, 7.233, 5.735], [-1.433, 10.127, 5.735], [-4.327, 4.339, 5.735], [-7.221, 7.233, 5.735], [-7.221, 10.127, 5.735], [1.461, 7.233, 5.735], [-1.433, 1.445, 5.735], [-5.777, 8.681, 5.5], [-5.777, 11.575, 5.5], [-8.671, 5.787, 5.5], [-2.883, 5.787, 5.5], [-2.883, 8.681, 5.5], [-2.883, 11.575, 5.5], [-5.777, 5.787, 5.5], [0.011, 2.893, 5.5], [0.011, 5.787, 5.5], [0.011, 8.681, 5.5], [-2.883, 2.893, 5.5], [-5.788, 5.788, 7.63], [-5.788, 8.682, 7.63], [-5.788, 11.576, 7.63], [-2.894, 2.894, 7.63], [-2.894, 5.788, 7.63], [-2.894, 8.682, 7.63], [-2.894, 11.576, 7.63], [0.0, 0.0, 7.63], [0.0, 2.894, 7.63], [0.0, 5.788, 7.63], [0.0, 8.682, 7.63], [-4.341, 7.235, 7.63], [-4.341, 10.129, 7.63], [-4.341, 13.023, 7.63], [-1.447, 4.341, 7.63], [-1.447, 7.235, 7.63], [-1.447, 10.129, 7.63], [-4.341, 4.341, 7.63], [-7.235, 7.235, 7.63], [1.447, 4.341, 7.63], [1.447, 7.235, 7.63], [-1.447, 1.447, 7.63], [-4.367, 7.356, 9.771], [-4.39, 10.066, 9.715], [-4.353, 13.132, 9.721], [-1.482, 4.414, 9.905], [-1.37, 7.172, 9.71], [-1.432, 10.302, 9.738], [-4.315, 4.225, 9.902], [-7.292, 7.141, 9.695], [1.604, 4.302, 9.726], [1.288, 7.207, 9.759], [-1.334, 1.391, 9.779], [-5.819, 8.632, 9.745], [-5.784, 11.603, 9.678], [-0.047, -0.056, 9.739], [-2.934, 5.8, 9.746], [-2.848, 8.694, 9.674], [-2.957, 11.585, 9.709], [-5.726, 5.771, 9.701], [-0.003, 2.908, 9.697], [0.02, 5.695, 9.726], [-0.034, 8.725, 9.677], [-2.803, 2.895, 9.738], [-5.796, 5.889, 11.706], [-5.868, 8.7, 12.241], [-5.773, 11.491, 11.7], [-3.007, 2.909, 11.777], [-2.758, 5.725, 11.788], [-3.029, 8.752, 11.688], [-2.821, 11.653, 11.745], [-8.651, 5.677, 12.245], [-0.002, 2.777, 11.7], [-0.011, 5.79, 11.782], [0.059, 8.584, 11.702], [-4.379, 7.308, 11.752], [-4.385, 10.102, 11.699], [-4.354, 13.048, 11.639], [-1.421, 4.285, 11.965], [-1.448, 7.228, 11.664], [-1.467, 10.129, 11.67], [-4.333, 4.397, 12.002], [-7.253, 7.206, 11.667], [-7.208, 10.078, 11.652], [1.49, 7.231, 11.696], [-1.414, 1.359, 11.734], [-2.746, 9.077, 14.271], [-3.338, 11.74, 14.271], [-6.052, 12.796, 14.297], [-0.123, 8.15, 14.28], [-1.359, 13.512, 14.197], [-4.02, 14.466, 14.279], [-6.64, 15.464, 14.366], [-0.709, 10.786, 14.32], [-2.01, 16.209, 14.335], [-4.647, 17.232, 14.27], [1.398, 12.391, 14.187], [-5.475, 10.189, 14.312], [-5.315, 19.951, 14.266], [0.741, 15.124, 14.328], [-1.674, 7.94, 16.636], [-2.288, 10.618, 16.624], [-4.972, 11.649, 16.617], [-7.672, 12.705, 16.612], [-0.234, 12.305, 16.573], [-2.905, 13.311, 16.591], [-5.584, 14.33, 16.642], [0.393, 9.603, 16.627], [-0.864, 14.975, 16.586], [-3.556, 16.015, 16.622], [-6.245, 17.06, 16.586], [-1.472, 17.66, 16.626], [-4.182, 18.712, 16.616], [1.829, 13.939, 16.61], [-0.574, 6.749, 18.887], [-1.195, 9.436, 18.887], [-3.882, 10.469, 18.887], [-6.569, 11.503, 18.887], [0.872, 11.09, 18.887], [-1.815, 12.123, 18.887], [-4.502, 13.157, 18.887], [-7.189, 14.19, 18.887], [0.252, 13.777, 18.887], [-2.435, 14.81, 18.887], [-5.122, 15.844, 18.887], [-0.368, 16.464, 18.887], [-3.055, 17.498, 18.887], [-5.742, 18.531, 18.887], [-2.78, 9.229, 21.154], [-3.4, 11.916, 21.154], [-6.087, 12.95, 21.154], [-0.092, 8.196, 21.154], [-1.332, 13.57, 21.154], [-4.02, 14.604, 21.154], [-6.707, 15.637, 21.154], [-0.712, 10.883, 21.154], [-1.953, 16.257, 21.154], [-4.64, 17.291, 21.154], [1.355, 12.537, 21.154], [-5.467, 10.263, 21.154], [-5.26, 19.978, 21.154], [0.735, 15.224, 21.154]]}, "notes_on_the_results": {"warnings": ["The ceramic's highest atom, from which the height is taken, is one V that stands 0.33 Å higher than the top of the bare face. It needn't have risen alone."]}, "run_times": ["search of a film's placings with PET-MAD (144 atoms): 101 s on 16 vCPUs (Intel Xeon).", "r²SCAN+rVV10 relaxation of a slab, 5 runs (56 to 144 atoms): 87 to 1,017 s each on 16 vCPUs (AMD EPYC, Intel Xeon)."]}